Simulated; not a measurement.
{"formula": "ScMg2CSb", "space_group": "P4/mmm", "property": "plasma frequency and Fermi velocity", "method": {"name": "r²SCAN", "program": "The DFT code and BoltzTraP2 26.3.1", "known_error": "In our tests on 28 metals, its plasma frequencies missed the measured ones by 13% in the median and were mostly too high, most of all in the magnets Fe and FeSn, at 1.7 and 2.6 times the measured."}, "notes": ["BoltzTraP2 interpolated the bands from 540 irreducible k-points. The sums over the Fermi surface are at 300 K, without spin–orbit coupling. The plasma frequency is Drude's, unscreened. All electrons are taken to have one mean free path λ, which isn't calculated. Correlations that make electrons heavier are left out."], "structure": {"cell": {"a": 4.393, "c": 4.589}, "sites": [["Sc", "1a", 0, 0, 0], ["Mg", "2e", 0, 0.5, 0.5], ["C", "1b", 0, 0, 0.5], ["Sb", "1c", 0.5, 0.5, 0]], "relaxed_in": "r²SCAN", "starting_structure": "a calculated one from the Alexandria database"}, "values": {"plasma_frequency_eV": 2.17, "rms_fermi_velocity_1e5_m_per_s": 5.7, "resistivity_times_mean_free_path_1e-16_ohm_m2": 61.7, "lowest_plasma_frequency_eV": 1.73, "highest_plasma_frequency_eV": 2.36, "resistivity_times_mean_free_path_along_best_axis_1e-16_ohm_m2": 53.2, "resistivity_times_mean_free_path_along_worst_axis_1e-16_ohm_m2": 90.9}, "ground_state": {"method": "r²SCAN", "program": "dft", "energy_above_hull_meV_per_atom": 0, "magnetic_order": "none"}, "notes_on_the_results": {"notes": ["The plasma frequency is 2.36 eV in the ab plane and 1.73 along c, with a root mean square of 2.17. On their own k-mesh, these sums have 0.098 states per eV and atom at the Fermi level.", "The resistivity times λ is 53.2 × 10⁻¹⁶ Ω m² in the ab plane and 90.9 along c, with a harmonic mean of 61.7."]}, "run_times": {"this_property": ["r²SCAN single point with band energies, 4 runs (5 atoms, 490 k-points): from 8 s (bands at 90 k-points) to 12 s (bands at 320 k-points) on 4 vCPUs (AMD EPYC), summing to 41 s.", "r²SCAN single point with band energies (5 atoms, 490 k-points, bands at 540 k-points): 6 s on 16 vCPUs (AMD EPYC).", "BoltzTraP2, band interpolation and Boltzmann transport, 3 runs (5 atoms): from 5 s (3 bands, 90 irreducible k-points) to 6 s (3 bands, 540 irreducible k-points) on 4 vCPUs (AMD EPYC), summing to 17 s.", "Together these used 5.5 vCPU-minutes."]}}